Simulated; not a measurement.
{"formula": "RhSbSe", "space_group": "Pca2_1", "property": "Bader charges", "method": {"name": "r²SCAN, with Bader's analysis of the density", "program": "our DFT code", "known_error": "In our tests on over 100 crystals, our DFT code's and VASP's mean charges of an element differed by 0.01 e in the median, and by about 0.3 e at most, in perchlorates, where our DFT code's match a calculation with all the electrons."}, "notes": ["A Bader charge is not an oxidation state: in a salt it's usually smaller, and in an alloy it also counts how the atoms share the space.", "Our own script averages the atoms' charges, and gives any maximum of the density on a bond between two like atoms of a non-metal or metalloid to those atoms.", "The values leave out spin–orbit coupling."], "caution": "The crystal's structure or ground state is in some doubt; see the notes after the results.", "values": {"mean_charges_e": {"Rh": -0.19, "Sb": 0.62, "Se": -0.44}, "mean_basin_volumes_Å3": {"Rh": 17.7, "Sb": 21.0, "Se": 21.5}}, "structure": {"cell": {"a": 6.228, "b": 6.228, "c": 6.218}, "sites": [["Rh", "4a", 0.0011, 0.2449, 0], ["Sb", "4a", 0.1207, 0.6283, 0.1209], ["Se", "4a", 0.1228, 0.1275, 0.3783]], "relaxed_in": "r²SCAN", "starting_structure": "a calculated one from the Alexandria database"}, "ground_state": {"method": "r²SCAN", "program": "our DFT code", "energy_above_hull_meV_per_atom": 0, "magnetic_order": "none"}, "notes_on_the_results": {"notes": ["The remaining notes are on the crystal's structure and ground state.", "Without spin–orbit coupling, a narrow gap in r²SCAN of a compound of Sb, Te, Hg or Tl can be too wide as well as too narrow."]}, "run_times": {"this_property": ["Our DFT code, r²SCAN single point with Bader charges (12 atoms, 150 k-points): 38 s on 4 vCPUs (AMD EPYC)."]}}